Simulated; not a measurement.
{"material": "amorphous Ge₂₂Se₅₅Te₂₃", "nominal_atomic_percent": {"Ge": 22.0, "Se": 55.0, "Te": 23.0}, "how_its_cells_were_made": "A learned potential (a NEP) cooled 6 melts of about 100 atoms (starting temperature 1200 K) at 0.7 K/ps, under 0.3 GPa, and another, PET-MAD, annealed them. VASP, in r²SCAN+rVV10 without spin, then relaxed each glass's atoms and volume at 0 K. The melts were cooled under a load, which was chosen to bring six trial glasses near their measured densities. So fast a quench leaves more disorder than a real glass has, and the composition may really crystallise or unmix.", "cell": "Number 5 of 6. One cell's values scatter about the glass's.", "atoms_in_the_cell": {"Ge": 22, "Se": 55, "Te": 23}, "structure": {"method": "A learned potential's quench, last relaxed in r²SCAN+rVV10 by our DFT code.", "cubic_cell_side_angstrom": 14.882, "positions_angstrom": {"Ge": [[4.89, 0.56, 6.44], [7.17, 13.41, 11.74], [8.18, 8.07, 7.5], [5.03, 4.23, 12.37], [8.81, 8.6, 0.68], [14.86, 10.26, 11.82], [12.96, 0.33, 11.39], [6.67, 6.57, 2.89], [3.24, 3.36, 14.72], [5.01, 7.29, 5.77], [7.62, 10.9, 14.04], [7.85, 2.04, 4.5], [0.35, 12.75, 9.28], [2.23, 13.44, 6.44], [13.42, 4.57, 6.44], [12.91, 3.6, 9.88], [1.24, 5.05, 8.75], [3.6, 6.64, 10.01], [7.59, 0.53, 8.55], [1.58, 8.52, 14.17], [13.12, 12.68, 13.97], [12.12, 3.31, 13.39]], "Se": [[13.85, 2.19, 6.36], [3.61, 4.69, 8.64], [6.76, 11.24, 10.76], [1.24, 6.78, 10.36], [11.92, 4.97, 8.25], [11.69, 13.41, 12.18], [2.87, 3.24, 12.35], [14.82, 13.07, 6.96], [5.08, 6.56, 11.86], [8.47, 7.93, 9.86], [3.65, 12.15, 7.85], [1.32, 10.29, 0.85], [0.27, 2.98, 9.42], [3.41, 8.59, 6.98], [0.5, 3.78, 3.03], [6.1, 8.55, 4.06], [5.25, 0.61, 8.81], [7.74, 10.29, 6.78], [8.24, 3.5, 2.64], [6.74, 3.16, 11.05], [8.53, 5.46, 3.88], [13.81, 1.65, 13.18], [12.21, 5.33, 4.57], [3.57, 5.73, 4.73], [7.93, 10.63, 1.53], [0.21, 14.77, 10.51], [5.63, 2.46, 5.22], [9.01, 9.11, 13.27], [2.17, 9.35, 12.01], [3.32, 7.2, 0.19], [14.01, 10.76, 9.67], [10.07, 7.25, 6.32], [9.77, 2.73, 13.67], [8.33, 14.88, 3.29], [8.52, 13.04, 13.66], [2.75, 1.62, 1.38], [12.48, 4.98, 11.76], [4.45, 8.67, 9.06], [0.52, 5.84, 6.62], [5.56, 3.9, 14.67], [13.64, 14.41, 0.66], [0.41, 12.14, 13.18], [11.58, 1.63, 9.96], [4.83, 5.07, 2.83], [8.73, 14.74, 10.54], [7.07, 6.99, 0.59], [2.62, 12.65, 9.91], [2.54, 0.9, 6.51], [8.2, 2.82, 8.15], [14.59, 7.07, 13.99], [12.04, 10.84, 0.09], [8.07, 13.97, 6.79], [10.79, 7.76, 1.62], [13.48, 12.99, 2.56], [6.62, 6.28, 7.18]], "Te": [[11.9, 8.95, 6.88], [5.01, 0.55, 1.68], [11.08, 12.25, 2.1], [4.71, 13.33, 14.84], [12.94, 9.12, 4.16], [13.07, 8.58, 12.53], [8.99, 11.74, 8.54], [9.76, 2.59, 6.19], [1.72, 5.28, 0.86], [5.52, 13.15, 5.29], [10.44, 9.51, 9.76], [11.54, 1.92, 2.73], [10.65, 14.53, 4.25], [10.16, 5.51, 0.41], [8.66, 4.44, 12.07], [4.98, 14.61, 12.43], [5.33, 10.57, 12.87], [12.7, 4.42, 0.8], [14.17, 6.62, 3.48], [2.92, 12.64, 4.1], [0.65, 10.32, 4.67], [14.12, 1.72, 3.85], [1.94, 8.72, 2.85]]}}, "density": {"method": "The volume that VASP's r²SCAN+rVV10 gave after the learned potential's quench.", "known_error": "It was about 4% under the measured density in 32 chalcogenide glasses and films.", "g_per_cm3": 4.47}, "thermal_conductivity": {"method": "Calculated by the harmonic theory of Allen and Feldman, in r²SCAN+rVV10 without spin, by our plane-wave PAW DFT code. That relaxed the cell's atoms again at its volume, to 0.003 eV/Å, and found its force constants by perturbation theory, at 300 eV and Γ. They were interpolated to 4×4×4 wavevectors, with the long-ranged forces of the Born charges. A mode's diffusivity sums its couplings to the others by the heat flux, and we gave that sum's delta function a Gaussian's standard deviation of 0.36 meV, which is four spacings of the lower half of the modes. The modes have Bose–Einstein statistics, and the structure is frozen at every temperature. Anharmonicity, the long free paths of sound waves, any electrons' heat and a film's interfaces are left out.", "known_error": "It usually reads low, and it failed its check on changes. For about 35 chalcogenide glasses and films at room temperature, it gave a median of about 0.75 of the measured value, and 0.6 to 1.15 for eight in ten. Most bulk selenides read about 0.7, as did Ge₂Sb₂Te₅, the best-measured film, while one laboratory's films and two Te-rich glasses mostly read high. It followed the changes among bulk Ge–Ga–Se glasses, but among like tellurides it did worse than assuming none. Other temperatures are unchecked, and many such glasses soften or crystallise below 600 K.", "at_300_k_w_per_m_k": 0.131, "along_x_y_and_z_at_300_k_w_per_m_k": [0.117, 0.136, 0.14], "by_temperature_w_per_m_k": {"100 K": 0.119, "150 K": 0.126, "200 K": 0.128, "250 K": 0.13, "300 K": 0.131, "400 K": 0.132, "500 K": 0.132, "600 K": 0.132}}, "dielectric_response": {"method": "Perturbation theory in r²SCAN+rVV10 by our DFT code, on one shifted k-point, with the ions' part from the harmonic modes at Γ. One soft mode can dominate that part in a cell.", "known_error": "These weren't checked against measurements, and defect levels in a quenched cell's gap can inflate them. In 99 chalcogenide cells the electronic constant was a median 6% above that of a method in VASP, and the static one 9%.", "electronic_dielectric_constant": 7.88, "static_dielectric_constant": 14.3, "mean_born_charges_e": {"Ge": 2.38, "Se": -1.07, "Te": 0.29}}, "run_times": ["r²SCAN+rVV10 relaxation, perturbation theory with a field and Allen–Feldman sums in our DFT code (100 atoms): 2,787 s on 16 vCPUs (AMD EPYC)."]}